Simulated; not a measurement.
{"formula": "Rb3AcNb2O8", "space_group": "P-3m1", "property": "electric field gradients and quadrupole couplings", "method": {"name": "r²SCAN", "program": "dft", "known_error": "In our tests on 74 crystals, 83 quadrupole couplings of various elements lay typically 10% from the measured ones, and within 25% four times in five, though small ones can be far off."}, "notes": ["The gradients are for atoms at rest. Vzz is the tensor's principal value of largest size. A coupling is the size of eQVzz/h, for the isotope's tabulated quadrupole moment Q (Stone, IAEA, INDC(NDS)-0833, 2021). A site's number counts its element's sites in the structure's order.", "We haven't compared a gradient at Ac with measurement, so the known error doesn't cover it.", "The values leave out spin–orbit coupling.", "The remaining notes are on the crystal's structure and ground state.", "In a wide-gap oxide of Ti, V, Nb, Ta, Mo or W, the gap in r²SCAN is typically 0 to 15% below the measured edge of absorption, by our tests."], "structure": {"cell": {"a": 6.426, "c": 8.069}, "sites": [["Rb", "1a", 0, 0, 0], ["Rb", "2d", "1/3", "2/3", 0.3207], ["Ac", "1b", 0, 0, 0.5], ["Nb", "2d", "1/3", "2/3", 0.7731], ["O", "2d", "1/3", "2/3", 0.995], ["O", "6i", 0.1765, 0.8235, 0.6884]], "relaxed_in": "r²SCAN", "starting_structure": "a calculated one from the Alexandria database"}, "values": {"sites": {"Rb1": {"Vzz_1e21_V_per_m2": -2.44, "asymmetry": 0.0, "isotope": "87Rb", "quadrupole_coupling_size_MHz": 7.88, "highest_NQR_line_MHz": 3.94}, "Rb2": {"Vzz_1e21_V_per_m2": -3.44, "asymmetry": 0.0, "isotope": "87Rb", "quadrupole_coupling_size_MHz": 11.1, "highest_NQR_line_MHz": 5.55}, "Ac": {"Vzz_1e21_V_per_m2": -21.1, "asymmetry": 0.0}, "Nb": {"Vzz_1e21_V_per_m2": -4.31, "asymmetry": 0.0, "Vzz_axis": "along c (towards a neighbouring O)", "isotope": "93Nb", "quadrupole_coupling_size_MHz": 33.4, "highest_NQR_line_MHz": 5.56}, "O1": {"Vzz_1e21_V_per_m2": -1.33, "asymmetry": 0.0, "isotope": "17O", "quadrupole_coupling_size_MHz": 0.825, "highest_NQR_line_MHz": 0.248}, "O2": {"Vzz_1e21_V_per_m2": 0.82, "asymmetry": 0.8, "isotope": "17O", "quadrupole_coupling_size_MHz": 0.511, "highest_NQR_line_MHz": 0.14}}}, "ground_state": {"method": "r²SCAN", "program": "dft", "energy_above_hull_meV_per_atom": 21, "magnetic_order": "none"}, "notes_on_the_results": {"notes": ["By Löwdin's projections, Nb's d orbitals hold 3.25 electrons, and dxy + dx²−y² − (dxz + dyz)/2 − dz² is −0.13, with z along the axis of Vzz. These counts move charge from anions to cations, so they compare only between sites with like neighbours, and to about 0.03 electron. A positive imbalance makes Vzz more positive, but uneven p orbitals, which aren't counted, often outweigh it."]}, "run_times": {"this_property": ["r²SCAN single point with electric field gradients (14 atoms, 144 k-points): 37 s on 4 vCPUs (Intel Xeon).", "r²SCAN single point (14 atoms, 144 k-points): 48 s on 4 vCPUs (Intel Xeon).", "Together these used 5.7 vCPU-minutes."]}}